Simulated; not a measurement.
{"formula": "Ba2BeAs2", "space_group": "Ibam", "property": "relaxed structure and formation energy", "method": {"name": "r²SCAN+rVV10", "program": "dft"}, "notes": ["A learned potential took the relaxation's first steps, and DFT finished it. No distortion of lower symmetry was looked for, except any that an order of spins or orbitals brings, so the crystal may be unstable against one.", "The hull is built from a list of measured and predicted phases of these elements, in the same method. Most of those were relaxed by a learned potential and then loosely by DFT, which in a few left the potential's cell as it was.", "The formation energy is relative to bcc Ba, hcp Be and grey As.", "Our list of phases has no other structure of this formula, so none was compared."], "caution": "Some of these results are doubtful; see the notes after them.", "values": {"formation_energy_eV_per_atom": -1.109, "energy_above_hull_meV_per_atom": 0, "cohesive_energy_eV_per_atom": 4.0, "band_gap_eV": 0.74, "gap_is_direct": false, "least_direct_gap_eV": 0.79, "density_g_per_cm3": 5.07, "volume_Å3_per_atom": 28.38, "magnetic_order": "none", "dimensions_of_bonding": 3, "is_polar": false, "nearest_neighbours_Å": {"Be–As": 2.42, "Ba–Be": 3.18}, "neighbours": {"Ba": "2 Be at 3.18 Å, 6 As at 3.27 to 3.50 Å and 2 Ba at 4.12 Å [BaAs₆ octahedron, angles 67 to 103°]", "Be": "4 As at 2.42 Å, 2 Be at 3.15 Å and 4 Ba at 3.18 Å [BeAs₄ tetrahedron, angles 99 to 117°]", "As": "2 Be at 2.42 Å (81° apart) and 6 Ba at 3.27 to 3.50 Å"}, "lowest_mixture_of_other_formulas": [{"formula": "Ba5As4", "space_group": "Cmce", "share_of_atoms": 0.6, "formation_energy_eV_per_atom": -1.375, "structure_is_by_analogy": true}, {"formula": "BaBe2As2", "space_group": "I4/mmm", "share_of_atoms": 0.333, "formation_energy_eV_per_atom": -0.797, "structure_is_from": "OQMD"}, {"formula": "Be", "share_of_atoms": 0.067}], "energy_above_that_mixture_meV_per_atom": -18}, "structure": {"cell": {"a": 6.778, "b": 13.286, "c": 6.303}, "sites": [["Ba", "8j", 0.1963, 0.3613, 0], ["Be", "4a", 0, 0, 0.25], ["As", "8j", 0.1855, 0.1002, 0]], "relaxed_in": "r²SCAN+rVV10", "before_relaxation": {"source": "a guess, made by putting other elements into another crystal's structure, and relaxing or resizing it with learned potentials", "space_group": "Ibam", "cell": {"a": 6.79, "b": 13.342, "c": 6.327}, "sites": [["Ba", "8j", 0.1981, 0.3604, 0], ["Be", "4a", 0, 0, 0.25], ["As", "8j", 0.1842, 0.0996, 0]]}}, "notes_on_the_results": {"notes": ["Through its 6 As, Ba shares faces with 2 Be, edges with 12 Ba, and corners with 6 Ba (Ba–As–Ba 146 to 165°) and 6 Be. Through its 4 As, Be shares faces with 4 Ba, edges with 2 Be, and corners with 12 Ba.", "The relaxed crystal is itself among the listed phases, one built by analogy with a form of Ba₂ZnAs₂.", "No moments survive from a start with parallel spins.", "The band gap is indirect, from a point near k = (0.5, 0, 0) to the zone-boundary point k = (0, 1, 0). The least direct gap lies at the zone-boundary point k = (0, 1, 0). Here k is in the reciprocal axes of the conventional cell.", "At its size, the gap in r²SCAN+rVV10 is typically 20 to 40% too narrow, by our tests, and can be under half the real one."], "on_the_method": {"known_error": "On compounds with a large volume per atom in our tests, it missed measured formation enthalpies by 0.06 eV per atom and volumes by 1.7% on average. Its competing phases and elements may have used any of our builds. Put on one zero, their energies agreed within 0.13 meV per atom in nine of ten, but about one magnetic run in fifty ended in another state."}}, "run_times": {"relaxation_and_ground_state": ["The learned potential PET-MAD, first guess at the structure, which DFT may not use (10 atoms): 12 s on 4 vCPUs (AMD EPYC).", "r²SCAN+rVV10 single point, 2 runs (10 atoms): 21 s (32 k-points, spin-polarised) and 21 s (128 k-points) on 4 vCPUs (Intel Xeon).", "r²SCAN+rVV10 relaxation (10 atoms, 75 k-points, 4 steps): 14 s on 16 vCPUs (Intel Xeon).", "r²SCAN+rVV10 single point with band energies (10 atoms, 75 k-points, bands at 95 k-points): 11 s on 16 vCPUs (AMD EPYC).", "r²SCAN+rVV10 single point with band energies (10 atoms, 75 k-points, bands at 18 k-points): 21 s on 4 vCPUs (Intel Xeon).", "Together these used 12 vCPU-minutes."]}}